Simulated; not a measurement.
{"subject": "Diffusion of one Ag adatom on bare InAs(110)", "series": ["Adatoms on bare InAs(110), in which the adatom changes", "Ag adatoms on bare faces of compounds and semiconductors, in which the substrate changes"], "substrate": "The cell has In₃₀As₃₀ and one adatom, in 12.90 × 12.16 Å at 90°, and is 24.6 Å high. The slab was cut from the bulk crystal, with 5 atomic layers and a bare, relaxed back. The lowest 2 are held. Its lattice constants are r²SCAN+rVV10's. The clean slab was relaxed in each semilocal method, also from one random shake, which found nothing lower by over 0.02 eV.", "method": {"r²SCAN+rVV10": "Plane-wave PAW in the DFT code, with a cutoff of 450 eV (the middle of a smooth one), 2 × 2 k-points shifted off Γ, Gaussian smearing of 0.01 eV extrapolated to zero, and a dipole correction. Spin is collinear, with a free moment. Each site and saddle is converged to 0.03 eV/Å on DFT's own forces, and each saddle's DFT curvature along its path is negative or nearly zero, unless a doubt says otherwise. Forces had an SCF tolerance of 1e-6 eV an atom, which is looser than the default. Each energy had the default, and the program's search for lower electronic states.", "rev-vdW-DF2": "Converged in the same way in the same cell, with a cutoff of 420 eV. Its points began at r²SCAN+rVV10's, and it had no search of its own for other sites or paths.", "PBEsol": "Converged in the same way in the same cell, with a cutoff of 420 eV. r²SCAN+rVV10's points didn't give its barriers, so it had a search of its own, from those paths.", "HSE06+D3(BJ)": "Single points on r²SCAN+rVV10's structures, at 420 eV, with the search for lower electronic states. D3 has its published weights, under which its coefficients can jump along a path, so the barriers are HSE06's without it. Only each route's highest saddle was repeated.", "search": "The learned potential PET-MAD-S v1.6.0 and then PET-OMAD-S v1.0.0, corrected to this case's 38 r²SCAN+rVV10 points, proposed the structures. From 16 unlike places it found 1 site and traced 2 paths between sites. Exchange with the surface's atoms isn't covered. Every energy here is DFT's, but which sites a saddle joins, and the stability of each point in other directions, rest on that corrected potential. One more round let routes stop at minima beneath the surface that lie above the lowest site, and gave no clearly lower route on the corrected potential.", "left_out": "The energies have no zero-point or thermal part, and no spin–orbit coupling. The cell is neutral, and the surface has no defects but those named."}, "known_errors": ["Against 87 measured barriers on flat faces, mostly of metals, r²SCAN+rVV10's median error is 26% (0.08 eV), more often too high than too low, which misses our mark of 20%. Between cases that share an adatom or a substrate and differ by over 0.1 eV, it has the right order in 169 of 186 pairs, with a mean error of 47% of the mean difference. The measurements have errors too, and those of different laboratories sometimes differ severalfold. Only 9 of them aren't on metals (Ge(001), Si(001), TiO2(110), graphene), and there the median error is 31% (0.09 eV), or 26% in PBEsol.", "Against 26 measured adsorption energies of metal atoms, nearly all on metals, r²SCAN+rVV10's median error is 26% (0.53 eV; always guessing the measured median gives 15%), and it binds too strongly in 21. That misses our mark of 10%.", "A harder search from other starts, begun on another potential, was made for 19 random cases of this sort (4 slower ones, on the less symmetric faces above all, had not ended, and may do worse). It changed 1 of 18 barriers by over 0.03 eV (+0.12 eV), and 3 more had a value in only one of the searches. Rearranged structures are only met by chance, and it met one over 0.1 eV below the usual search's lowest in 4 of those cases. In one its lowest site was 0.1 eV (3%) lower.", "Thicker or wider slabs of this sort weren't tried with an adatom."], "meanings": "An adsorption energy is from the clean slab and the free atom, and is negative where the atom binds. A barrier for hopping is the highest saddle on the lowest route that was found from the adatom's lowest site to a copy of it, less that site's energy. A structure counts as rearranged, and not as a site, if an atom of the slab has left its place, or if the adatom lies over 2 Å below where it would touch the slab from above (by covalent radii).", "doubts": ["Some of these results are doubtful; see the notes after them."], "energies_eV": {"barrier for hopping, in the easiest direction": {"r²SCAN+rVV10": 0.228, "rev-vdW-DF2": 0.145, "PBEsol": 0.128, "HSE06": 0.256}, "barrier for hopping, in any other direction": {"r²SCAN+rVV10": 0.867, "rev-vdW-DF2": 0.778, "PBEsol": 0.84, "HSE06": 0.676}, "adsorption energy": {"r²SCAN+rVV10": -1.89, "rev-vdW-DF2": -1.661, "PBEsol": -1.914, "HSE06+D3(BJ)": -1.735}}, "agreement_between_methods": ["The barrier for hopping spans 0.128 eV among these 4 methods, or 68% of their mean size.", "The adsorption energy spans 0.253 eV among these 4 methods, or 14% of their mean size.", "They agree on the sign of each energy that more than one of them gives."], "rates_per_second": {"about": "At 25, 100, 250 and 400 °C, for crossing one copy of that saddle from the site that its barrier counts from, by transition-state theory with no tunnelling or recrossing. Every method takes r²SCAN+rVV10's prefactors, which treat the adatom alone, on a held slab, as a quantum harmonic oscillator. The prefactors haven't been checked against measurements, and an error of 0.1 eV in a barrier changes a rate 49-fold at 25 °C and 5.6-fold at 400 °C.", "hopping, in the easiest direction": {"prefactor": "1.4e12, 1.4e12, 1.4e12, 1.4e12 (from vibrations of 1.3, 1.6 and 2.8 THz at the site, and 1.5 and 2.7 THz across the saddle)", "note": "The barrier is under 3 kT from 250 °C in PBEsol, and from 400 °C in rev-vdW-DF2. The motion is then no longer by separate hops, and the rate is only a scale.", "r²SCAN+rVV10": "2.0e8, 1.2e9, 9.2e9, 2.8e10", "rev-vdW-DF2": "5.1e9, 1.6e10, 5.8e10, 1.2e11", "PBEsol": "9.9e9, 2.7e10, 8.5e10, 1.6e11", "HSE06": "6.8e7, 5.0e8, 4.9e9, 1.8e10", "fastest_over_slowest": "1.5e2, 54, 17, 9.1"}, "hopping, in any other direction": {"prefactor": "1.3e12, 1.3e12, 1.3e12, 1.3e12 (from vibrations of 1.3, 1.6 and 2.8 THz at the site, and 1.4 and 3.1 THz across the saddle)", "r²SCAN+rVV10": "3.0e-3, 2.6e0, 5.9e3, 4.3e5", "rev-vdW-DF2": "9.5e-2, 4.2e1, 4.3e4, 2.0e6", "PBEsol": "8.5e-3, 6.0e0, 1.1e4, 6.9e5", "HSE06": "5.0e0, 9.9e2, 4.1e5, 1.2e7", "fastest_over_slowest": "1.7e3, 3.8e2, 69, 27"}}, "routes_in_r²SCAN+rVV10": {"barrier for hopping, in the easiest direction": "The route runs along the [1-10] chains. On the corrected potential the route has 1 move, of 4.3 Å, and advances by (-4.3, 0.0) Å.", "barrier for hopping, in any other direction": "The route runs across the [1-10] chains. On the corrected potential the route has 1 move, of 6.1 Å, and advances by (0.0, -6.1) Å."}, "sites_and_saddles_in_r²SCAN+rVV10": {"lowest site": {"nearest_neighbours_A": "1 As at 2.78, 1 As at 2.79, 1 In at 2.80", "height_over_the_clean_slab's_outermost_atom_A": 0.46, "most_displaced_atom_of_the_slab": "In, by 0.47 Å", "adatom's_Bader_charge_e": 0.09, "adatom's_Hirshfeld_moment_muB": 0.26, "cell's_moment_muB": 1.0, "highest_filled_and_lowest_empty_level_at_the_sampled_k_points_from_the_vacuum_eV": {"r²SCAN+rVV10": [-4.69, -4.2], "HSE06+D3(BJ)": [-4.71, -3.98]}, "atoms_around_the_adatom_A": "Ag 0.00 0.00 0.00; As 2.05 -1.81 -0.51; As -2.07 -1.80 -0.51; In 0.00 2.68 -0.81; As 0.00 1.05 -2.93; In -0.01 -3.22 -1.25; In 2.11 -0.52 -2.87; In -2.12 -0.52 -2.87"}, "saddle of the hop in the easiest direction": {"energy_over_the_lowest_site_eV": 0.228, "nearest_neighbours_A": "1 As at 2.67, 2 In at 2.96, 1 In at 3.10", "height_over_the_clean_slab's_outermost_atom_A": 0.25, "most_displaced_atom_of_the_slab": "In, by 0.26 Å", "adatom's_Bader_charge_e": 0.0, "adatom's_Hirshfeld_moment_muB": 0.23, "cell's_moment_muB": 1.0, "highest_filled_and_lowest_empty_level_at_the_sampled_k_points_from_the_vacuum_eV": {"r²SCAN+rVV10": [-4.31, -3.99], "HSE06+D3(BJ)": [-4.28, -3.77]}, "adatom's_rough_share_of_the_motion_along_the_path": 0.62, "atoms_around_the_adatom_A": "Ag 0.00 0.00 0.00; As 0.00 -2.65 -0.33; In -2.09 1.93 -0.80; In 2.10 1.93 -0.79; In 0.00 -1.44 -2.74; As 0.00 3.42 -0.22; As 2.14 0.12 -2.71; As -2.14 0.11 -2.71"}, "saddle of the hop in another direction": {"energy_over_the_lowest_site_eV": 0.867, "nearest_neighbours_A": "1 As at 2.65, 1 In at 2.74", "height_over_the_clean_slab's_outermost_atom_A": 1.91, "most_displaced_atom_of_the_slab": "In, by 0.21 Å", "adatom's_Bader_charge_e": 0.04, "adatom's_Hirshfeld_moment_muB": 0.43, "cell's_moment_muB": 1.0, "highest_filled_and_lowest_empty_level_at_the_sampled_k_points_from_the_vacuum_eV": {"r²SCAN+rVV10": [-4.32, -3.83], "HSE06+D3(BJ)": [-4.26, -3.6]}, "adatom's_rough_share_of_the_motion_along_the_path": 0.92, "atoms_around_the_adatom_A": "Ag 0.00 0.00 0.00; As 1.65 0.65 -1.97; In -0.53 -0.78 -2.57; As -2.62 0.68 -1.91; In 3.85 -0.59 -2.63; In 1.65 2.02 -4.26"}}, "in_the_other_searches": {"PBEsol": {"lowest site": {"nearest_neighbours_A": "2 As at 2.73, 1 In at 2.80, 1 As at 2.96", "size_of_the_adatom's_moment_muB": 0.21}, "saddle of the easiest hop": {"nearest_neighbours_A": "1 As at 2.60, 1 In at 2.73, 1 In at 3.03", "size_of_the_adatom's_moment_muB": 0.17}}}, "clean_surface": {"band_edges_on_a_Γ_centred_2x2_mesh_from_the_vacuum_eV": {"r²SCAN+rVV10": [-5.1, -4.14], "HSE06+D3(BJ)": [-5.23, -3.97]}, "the_same_at_the_k_points_of_the_adatom's_runs,_which_can_miss_the_edges": {"r²SCAN+rVV10": [-5.4, -3.71], "HSE06+D3(BJ)": [-5.54, -3.54]}}, "free_atom": {"moment_muB": {"r²SCAN+rVV10": 1.0, "rev-vdW-DF2": 1.0, "PBEsol": 1.0, "HSE06+D3(BJ)": 1.0}}, "notes_on_the_results": {"doubts": ["For the saddle of the hop in another direction, the program warned in r²SCAN+rVV10 that it couldn't confirm the electronic state as the lowest.", "For the saddle of the hop in another direction, the program warned in PBEsol that it couldn't confirm the electronic state as the lowest."]}, "run_times": ["r²SCAN+rVV10 relaxation of a clean slab (60 atoms): 108 s on 16 vCPUs (AMD EPYC).", "search for sites and paths on the learned potential PET-MAD-S v1.6.0 (61 atoms): 100 s on 8 vCPUs (Intel Xeon).", "r²SCAN+rVV10 single points that steer the search in the DFT code, 11 runs (61 atoms): 54 to 303 s each on 16 vCPUs (AMD EPYC, AMD EPYC 9755, Intel Xeon, Intel Xeon 6975P-C).", "search for sites and paths on the learned potential PET-OMAD-S v1.0.0, corrected to the DFT points so far, 7 runs (61 atoms): 75 to 484 s each on 8 vCPUs (AMD EPYC, Intel Xeon).", "r²SCAN+rVV10 points that settle a minimum, and its search for lower states, in the DFT code (61 atoms): 337 s on 16 vCPUs (AMD EPYC).", "r²SCAN+rVV10 points that settle a saddle, and its search for lower states, in the DFT code, 2 runs (61 atoms): 870 to 2,943 s each on 16 vCPUs (Intel Xeon).", "r²SCAN+rVV10 single point of a clean slab, with the search for lower states, in the DFT code (60 atoms): 151 s on 16 vCPUs (AMD EPYC).", "r²SCAN+rVV10 states of a free atom in the DFT code (1 atoms): 28 s on 8 vCPUs (AMD EPYC).", "r²SCAN+rVV10 single point of a clean slab, for its band edges, in the DFT code (60 atoms): 16 s on one H200.", "r²SCAN+rVV10 single points for the adatom's vibrations in the DFT code, 3 runs (61 atoms): 421 to 465 s each on 16 vCPUs (AMD EPYC 9755).", "rev-vdW-DF2 relaxation of a clean slab, 2 runs (60 atoms): 60 to 90 s each on 16 vCPUs (AMD EPYC).", "rev-vdW-DF2 single point of a clean slab, with the search for lower states, in the DFT code (60 atoms): 99 s on 16 vCPUs (AMD EPYC).", "rev-vdW-DF2 states of a free atom in the DFT code (1 atoms): 23 s on 8 vCPUs (AMD EPYC).", "rev-vdW-DF2 points that settle a minimum, and its search for lower states, in the DFT code (61 atoms): 251 s on 16 vCPUs (Intel Xeon).", "rev-vdW-DF2 points that settle a saddle, and its search for lower states, in the DFT code, 2 runs (61 atoms): 244 to 1,536 s each on 16 vCPUs (AMD EPYC, Intel Xeon).", "PBEsol relaxation of a clean slab, 2 runs (60 atoms): 11 to 75 s each on 16 vCPUs (AMD EPYC).", "PBEsol single point of a clean slab, with the search for lower states, in the DFT code (60 atoms): 97 s on 16 vCPUs (AMD EPYC).", "PBEsol states of a free atom in the DFT code (1 atoms): 9 s on 8 vCPUs (AMD EPYC).", "PBEsol points that settle a minimum, and its search for lower states, in the DFT code, 2 runs (61 atoms): 205 to 1,318 s each on 16 vCPUs (AMD EPYC, Intel Xeon).", "PBEsol points that settle a saddle, and its search for lower states, in the DFT code, 4 runs (61 atoms): 143 to 2,264 s each on 16 vCPUs (AMD EPYC, Intel Xeon).", "PBEsol single points that steer the search in the DFT code, 8 runs (61 atoms): 36 to 165 s each on 16 vCPUs (AMD EPYC, Intel Xeon).", "HSE06+D3(BJ) single point of a clean slab, with the search for lower states, in the DFT code (60 atoms): 39 s on one H200.", "HSE06+D3(BJ) states of a free atom in the DFT code (1 atoms): 20 s on 8 vCPUs (AMD EPYC).", "HSE06+D3(BJ) single point of a clean slab, for its band edges, in the DFT code (60 atoms): 11 s on one H200.", "HSE06+D3(BJ) single points, with the search for lower states, in the DFT code (61 atoms): 2,371 s on 32 vCPUs (AMD EPYC)."]}